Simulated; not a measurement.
{"property": "hyperfine couplings of a paramagnetic defect, as ESR and ENDOR would see them", "host": "zinc-blende InP", "formula": "InP", "defect": "Au on a site of In", "symbol": "Au_In", "charge": 0, "spin_S": "1", "method": "Every coupling is calculated by DFT, and not measured, in the plane-wave PAW program VASP 6.6.1 (a patched build), with the tensors as in Szász, Hornos, Marsman and Gali (Phys. Rev. B 88, 075202). Each is under its method's name: the screened hybrid HSE06; DD-PBE0, an unscreened hybrid with a share of 1/ε∞ = 0.103 of exact exchange (with ε∞ from r²SCAN in our DFT code); the meta-GGA r²SCAN; or the GGA PBEsol. With less exact exchange a trapped carrier tends to spread further. The cell has 216 sites, on r²SCAN's lattice from our DFT code, with one mean-value k-point, a cutoff of 400 eV and the PAW files Au, In and P_GW. The starting structure and the spin came from an earlier search over sites, shapes and spins, in r²SCAN and HSE06 in our DFT code. HSE06 relaxed it at that spin, aiming at forces under 0.05 eV/Å. Each method was then made self-consistent at that one structure and spin, from HSE06's orbitals. To show the one k-point's error, which is probably smaller in the hybrids, PBEsol was also run on a 2×2×2 Monkhorst–Pack mesh. The contact term includes VASP's perturbative term for the core's polarisation at Au, which VASP finds with a GGA's potential in every method. It leaves out the frozen core's polarisation at In and P. No quadrupole coupling is given for Au and In, as the field gradient there depends too much on the PAW file or on spin–orbit coupling. No zero-field splitting is given, since this method can't give one for spins on heavier atoms or on separate anions. The calculation is scalar-relativistic, with no spin–orbit coupling, and so has no g shift and no orbital term. It has no vibrations either. Nuclear spins, moments and abundances are from EasySpin's table, after Stone (IAEA INDC(NDS)-0658 and 0650).", "lab_check": "For transition-metal guests' own nuclei, the method missed its check against 28 measured couplings: HSE06's median error in a coupling's size was 39%, with 8 within 30%. DD-PBE0's was 39%, r²SCAN's 51% and PBEsol's 48%. Even the 16 d³ and d⁵ ions of V to Fe, which have little orbital moment, were all too small in size in HSE06, by 30 to 57%. The 5 d⁷ and d⁸ ions of Co, Ni and Cu, whose orbital term is left out, were all too large, by 15 to 216%. For nuclei other than transition-metal guests' own, the method passed its check against 73 measured couplings of 45 centres: HSE06's median error in a coupling's size was 7%, with 65 within 30%. DD-PBE0's was 7%, r²SCAN's 10% and PBEsol's 19%. HSE06's median error in 16 measured quadrupole couplings' sizes was 8%, and 58 of 71 centres had the point group of their source's model. Signs weren't checked, and many of the measured values were read from abstracts or from others' tables. Another 8 measured centres have no finished calculation.", "known_error": "In tests in HSE06 on a few centres, the largest coupling of the atom with the most spin changed by up to 7% in a cell twice as large (5 centres, in SiC, AlN, Si₃N₄ and HfO₂), by up to 3% with a higher cutoff and finer grids (9 centres), and by under 1% when relaxed further (10). In the first two of those tests, weaker couplings changed by up to 11% and 6%. All of those were at the Γ point. For five more centres in smaller cells of InGaZnO₄, In₂O₃ and ZnO, three of them at a mean-value point, the higher cutoff and finer grids changed none by over 4%. In narrower gaps the spin reaches further, and the errors are larger: for Se⁺ in Si, in PBEsol, 512 sites on a mesh changed the nearest Si's coupling by about 20%, and a weaker one by over a factor of two. Each PAW file was tested on a few small radicals or free ions, against all-electron X2C in PySCF in the same functional, with the coupling's operator by our own code. Each isotope below has VASP's error in a for the worst test with s-like spin, and for the worst with pure p or d spin, whose a comes from polarisation alone, where there was such a test. Those errors are percentages of the all-electron HSE06 value, and a positive one lies on the side away from zero. With p or d spin, much of r²SCAN's and PBEsol's difference from HSE06 in a is this error in the core's treatment, so b and the atoms' spins compare the functionals more fairly. The field gradients weren't tested in that way. Quadrupole couplings of B, Zn, Ga, Ge and In may be somewhat off. Searching 47 defects again, with three times the random moves, found a state that was over 0.1 eV lower at 5 of their 154 stable charges (3%), all in oxides.", "definitions": "Couplings are for H = S·A·I, with the state's whole spin S, and include the sign of the isotope's magnetic moment. The isotropic part a is the contact term. The axial part b is half of the dipolar principal value of largest size, so an axial tensor has a + 2b along its axis and a − b across it. At g = 2, 28.0 MHz splits a line by 1 mT. Vzz is the electric field gradient's principal value of largest size, and η is |Vxx − Vyy|/|Vzz|. In the methods other than HSE06, b and Vzz are from the principal values whose axes lie nearest to HSE06's. An atom's spin is the net spin, in electrons, of all the space that is nearer to it than to any other atom, so a vacancy's is shared among its neighbours. The parts by angular momentum are those within its PAW sphere, which misses much of a diffuse orbital and can take in some of a neighbour's. Places are in Å from the defect's middle. They and the axes are in the Cartesian frame of the primitive cell below. A small v is a vacancy.", "notes": ["Another state, with S = 0, was relaxed too, and in HSE06 lies 0.08 eV above this one, which is too close to tell which is the ground state.", "Spin lies in the d shell of Au. Except in high-spin d⁵ and octahedral d³, the missing orbital term can change its couplings by up to a factor of three, or even their sign."], "structure_in_HSE06": {"in_words": "One Au lies on a 4-fold site of In, with 4 P at 2.42 to 2.47 Å.", "atoms_as_element_x_y_z_spin": ["Au 0.00 0.00 0.00 0.36", "P -1.40 1.40 -1.39 0.05", "P 1.49 -1.49 -1.29 0.31", "P -1.30 -1.48 1.49 0.31", "P 1.49 1.30 1.49 0.31"]}, "spin_on_all_atoms_by_element": {"HSE06": {"Au": 0.36, "In": 0.14, "P": 1.49}, "DD-PBE0": {"Au": 0.33, "In": 0.17, "P": 1.5}, "r²SCAN": {"Au": 0.34, "In": 0.14, "P": 1.53}, "PBEsol": {"Au": 0.29, "In": 0.2, "P": 1.52}, "PBEsol on the mesh": {"Au": 0.28, "In": 0.2, "P": 1.52}}, "isotopes": {"¹⁹⁷Au": {"I": "3/2", "γ/2π_MHz/T": 0.741, "Q_barn": 0.547, "natural_abundance_percent": 100.0, "tests_on_radicals": {"with pure d spin": {"all_electron_a_in_HSE06_MHz": -179, "VASP's_error_percent": {"HSE06": -9, "PBEsol": 14}}, "with s-like spin": {"all_electron_a_in_HSE06_MHz": 2786, "VASP's_error_percent": {"HSE06": 5, "r²SCAN": 8, "PBEsol": 12}}, "VASP's_error_in_b_in_HSE06_percent": 25}}, "³¹P": {"I": "1/2", "γ/2π_MHz/T": 17.251, "natural_abundance_percent": 100.0, "tests_on_radicals": {"with s-like spin": {"all_electron_a_in_HSE06_MHz": 1159, "VASP's_error_percent": {"HSE06": 2, "r²SCAN": -4, "PBEsol": 3}}, "with pure p spin": {"all_electron_a_in_HSE06_MHz": 131, "VASP's_error_percent": {"HSE06": 14, "r²SCAN": -21, "PBEsol": 31}}, "VASP's_error_in_b_in_HSE06_percent": -1}}, "¹¹⁵In": {"I": "9/2", "γ/2π_MHz/T": 9.386, "Q_barn": 0.77, "natural_abundance_percent": 95.71, "tests_on_radicals": {"with s-like spin": {"all_electron_a_in_HSE06_MHz": 3007, "VASP's_error_percent": {"HSE06": -1, "r²SCAN": 1, "PBEsol": 4}}, "with pure p spin": {"all_electron_a_in_HSE06_MHz": -489, "VASP's_error_percent": {"HSE06": 8, "r²SCAN": 53, "PBEsol": 2}}, "VASP's_error_in_b_in_HSE06_percent": 2}}}, "about_the_shells": "No symmetry was imposed on the runs. The approximate point group has those of the crystal's operations that keep the nearby atoms within 0.07 Å (0.2 Å in a flexible network, if its bonds match), and the main spins and their couplings within 15%, in HSE06 or on a mesh if one was run. Spins and tensors are averaged over it, since the supercell and its k-point often have less symmetry than the defect. Where they split like nuclei by more than that, the group found is too low. A shell is the nuclei of one element that lie about as far from the defect's middle and whose principal values match within about 5% of the largest, by symmetry or by chance. Its values are their mean, and its place, neighbours and axis are those of one of them. Only the defect's own atoms, those with the most spin and the most strongly coupled are given, and none that lies nearly as close to the defect's image in the next cell. The values are for one frozen structure, whose spin can be gathered on fewer atoms than ESR finds. A real centre that hops or tunnels between like distortions shows their average, and one on another of the host's sites may differ.", "approximate_point_group": "C3v", "shells": [{"nucleus": "¹⁹⁷Au", "count": 1, "role": "the defect's own and the one with the most spin in HSE06", "place_Å": "0.00 0.00 0.00", "neighbours": "4 P at 2.42 to 2.47 Å", "spin_on_each_atom": {"HSE06": 0.361, "DD-PBE0": 0.334, "r²SCAN": 0.336, "PBEsol": 0.286, "PBEsol on the mesh": 0.284}, "spin_in_its_sphere_in_HSE06": {"s": -0.011, "p": 0.071, "d": 0.244}, "isotropic_a_MHz": {"HSE06": -57.5, "DD-PBE0": -40.6, "r²SCAN": -43.0, "PBEsol": -22.0, "PBEsol on the mesh": -21.8}, "core's_part_of_a_in_HSE06_MHz": -20.7, "axial_b_MHz": {"PBEsol": -4.5, "PBEsol on the mesh": -2.14}, "principal_values_in_HSE06_MHz": [-69.7, -51.5, -51.5], "axis_of_b_in_HSE06": "0.58 -0.58 0.58"}, {"nucleus": "³¹P", "count": 3, "place_Å": "1.49 -1.49 -1.29", "from_the_nearest_atom_with_the_most_spin_Å": 2.47, "neighbours": "1 Au at 2.47 Å and 3 In at 2.55 to 2.58 Å", "spin_on_each_atom": {"HSE06": 0.307, "DD-PBE0": 0.272, "r²SCAN": 0.275, "PBEsol": 0.226, "PBEsol on the mesh": 0.206}, "spin_in_its_sphere_in_HSE06": {"s": 0.014, "p": 0.163, "d": 0.001}, "isotropic_a_MHz": {"HSE06": 113, "DD-PBE0": 93.6, "r²SCAN": 121, "PBEsol": 85.9, "PBEsol on the mesh": 73.7}, "axial_b_MHz": {"HSE06": 45.5, "DD-PBE0": 38.8, "r²SCAN": 38.0, "PBEsol": 30.0, "PBEsol on the mesh": 24.5}, "principal_values_in_HSE06_MHz": [204, 74.3, 60.5], "axis_of_b_in_HSE06": "-0.51 0.51 0.69"}, {"nucleus": "³¹P", "count": 1, "caution": "Some of these results are doubtful; see the notes after them.", "place_Å": "-1.40 1.40 -1.39", "from_the_nearest_atom_with_the_most_spin_Å": 2.42, "neighbours": "1 Au at 2.42 Å and 3 In at 2.54 Å", "spin_on_each_atom": {"HSE06": 0.054, "DD-PBE0": 0.061, "r²SCAN": 0.057, "PBEsol": 0.064, "PBEsol on the mesh": 0.113}, "spin_in_its_sphere_in_HSE06": {"s": -0.002, "p": 0.026, "d": 0.004}, "isotropic_a_MHz": {"HSE06": -21.4, "DD-PBE0": -14.9, "r²SCAN": -7.83, "PBEsol": -5.58, "PBEsol on the mesh": 14.4}, "axial_b_MHz": {"HSE06": -7.15, "DD-PBE0": -6.96, "r²SCAN": -7.57, "PBEsol": -6.18}, "principal_values_in_HSE06_MHz": [-35.7, -14.3, -14.3], "axis_of_b_in_HSE06": "0.58 -0.58 0.58", "notes_on_the_results": {"caution": ["Between the one k-point and the mesh, PBEsol differs by over a third in this shell's largest hyperfine coupling, so every method is rough there."]}}, {"nucleus": "¹¹⁵In", "count": 3, "caution": "Some of these results are doubtful; see the notes after them.", "place_Å": "3.01 -3.01 0.08", "from_the_nearest_atom_with_the_most_spin_Å": 4.25, "neighbours": "4 P at 2.55 to 2.56 Å", "spin_on_each_atom": {"HSE06": 0.001, "DD-PBE0": 0.002, "r²SCAN": 0.0, "PBEsol": 0.003, "PBEsol on the mesh": 0.007}, "spin_in_its_sphere_in_HSE06": {"s": -0.003, "p": -0.005, "d": 0.005}, "isotropic_a_MHz": {"HSE06": -29.9, "DD-PBE0": -25.1, "r²SCAN": -26.4, "PBEsol": -19.9, "PBEsol on the mesh": -13.0}, "axial_b_MHz": {"HSE06": 0.3, "DD-PBE0": 0.17, "r²SCAN": 0.42, "PBEsol": 0.04, "PBEsol on the mesh": -0.86}, "principal_values_in_HSE06_MHz": [-30.5, -29.9, -29.3], "notes_on_the_results": {"caution": ["Between the one k-point and the mesh, PBEsol differs by over a third in this shell's largest hyperfine coupling, so every method is rough there."]}}, {"nucleus": "³¹P", "count": 6, "place_Å": "4.46 -1.53 -4.34", "from_the_nearest_atom_with_the_most_spin_Å": 6.41, "neighbours": "4 In at 2.56 to 2.58 Å", "spin_on_each_atom": {"HSE06": 0.038, "DD-PBE0": 0.039, "r²SCAN": 0.04, "PBEsol": 0.039, "PBEsol on the mesh": 0.03}, "spin_in_its_sphere_in_HSE06": {"s": 0.002, "p": 0.022}, "isotropic_a_MHz": {"HSE06": 12.3, "DD-PBE0": 10.8, "r²SCAN": 16.2, "PBEsol": 12.0, "PBEsol on the mesh": 10.2}, "axial_b_MHz": {"HSE06": 7.3, "DD-PBE0": 7.37, "r²SCAN": 7.26, "PBEsol": 7.09, "PBEsol on the mesh": 5.25}, "principal_values_in_HSE06_MHz": [26.9, 5.12, 4.89], "axis_of_b_in_HSE06": "-0.66 0.32 0.68"}, {"nucleus": "¹¹⁵In", "count": 6, "place_Å": "2.97 2.85 0.06", "from_the_nearest_atom_with_the_most_spin_Å": 4.12, "neighbours": "4 P at 2.55 to 2.58 Å", "spin_on_each_atom": {"HSE06": 0.014, "DD-PBE0": 0.015, "r²SCAN": 0.012, "PBEsol": 0.015, "PBEsol on the mesh": 0.013}, "spin_in_its_sphere_in_HSE06": {"s": -0.001, "p": 0.01, "d": 0.009}, "isotropic_a_MHz": {"HSE06": -17.5, "DD-PBE0": -10.9, "r²SCAN": -12.0, "PBEsol": 0.56, "PBEsol on the mesh": 1.0}, "axial_b_MHz": {"HSE06": 4.44, "DD-PBE0": 4.22, "r²SCAN": 3.81, "PBEsol": 3.81, "PBEsol on the mesh": 3.23}, "principal_values_in_HSE06_MHz": [-22.6, -21.2, -8.6], "axis_of_b_in_HSE06": "-0.56 -0.55 0.62"}, {"nucleus": "¹¹⁵In", "count": 3, "caution": "Some of these results are doubtful; see the notes after them.", "place_Å": "-2.90 2.89 0.03", "from_the_nearest_atom_with_the_most_spin_Å": 4.09, "neighbours": "4 P at 2.54 to 2.56 Å", "spin_on_each_atom": {"HSE06": 0.011, "DD-PBE0": 0.011, "r²SCAN": 0.011, "PBEsol": 0.011, "PBEsol on the mesh": 0.011}, "spin_in_its_sphere_in_HSE06": {"s": 0.002, "p": 0.013, "d": 0.003}, "isotropic_a_MHz": {"HSE06": 14.2, "DD-PBE0": 13.7, "r²SCAN": 17.0, "PBEsol": 16.4, "PBEsol on the mesh": 6.19}, "axial_b_MHz": {"HSE06": 4.14, "DD-PBE0": 4.08, "r²SCAN": 4.21, "PBEsol": 3.72, "PBEsol on the mesh": 3.19}, "principal_values_in_HSE06_MHz": [22.5, 10.1, 9.97], "axis_of_b_in_HSE06": "-0.55 0.55 0.63", "notes_on_the_results": {"caution": ["Between the one k-point and the mesh, PBEsol differs by over a third in this shell's largest hyperfine coupling, so every method is rough there."]}}, {"nucleus": "³¹P", "count": 3, "place_Å": "4.48 1.41 4.49", "from_the_nearest_atom_with_the_most_spin_Å": 6.5, "neighbours": "4 In at 2.56 Å", "spin_on_each_atom": {"HSE06": 0.018, "DD-PBE0": 0.019, "r²SCAN": 0.02, "PBEsol": 0.02, "PBEsol on the mesh": 0.024}, "spin_in_its_sphere_in_HSE06": {"s": 0.001, "p": 0.011}, "isotropic_a_MHz": {"HSE06": 6.22, "DD-PBE0": 5.46, "r²SCAN": 8.14, "PBEsol": 5.8, "PBEsol on the mesh": 6.29}, "axial_b_MHz": {"HSE06": 3.61, "DD-PBE0": 3.7, "r²SCAN": 3.66, "PBEsol": 3.65, "PBEsol on the mesh": 4.26}, "principal_values_in_HSE06_MHz": [13.4, 2.67, 2.56], "axis_of_b_in_HSE06": "0.62 0.48 0.62"}], "agreement_between_methods": {"about": "Each is against HSE06. The overlap is 1 − Σ|s − s′|/Σ(|s| + |s′|) over all atoms, and is 1 where their spins are the same. The counts and the mean are over the shells above that have a principal value of 5 MHz or more in HSE06, and the mean is of the changes' sizes, in the principal value whose axis lies nearest to that of HSE06's largest.", "DD-PBE0": {"overlap_of_the_atoms'_spins": 0.94, "shells_with_the_same_sign_of_a": "8 of 8", "same_strongest_shell": true, "mean_change_in_the_largest_principal_value_percent": 15}, "r²SCAN": {"overlap_of_the_atoms'_spins": 0.93, "shells_with_the_same_sign_of_a": "8 of 8", "same_strongest_shell": true, "mean_change_in_the_largest_principal_value_percent": 18}, "PBEsol": {"overlap_of_the_atoms'_spins": 0.84, "shells_with_the_same_sign_of_a": "7 of 8", "same_strongest_shell": true, "mean_change_in_the_largest_principal_value_percent": 33}}, "host_crystal": {"space_group": "F-43m", "primitive_cell_Å": ["2.9534 -2.9534 0.0000", "-2.9534 0.0000 -2.9533", "2.9534 2.9534 0.0000"], "supercell_matrix": [[-3, -6, -3], [-3, 0, 3], [-3, 0, -3]], "nearest_image_Å": 17.7}, "run_times": ["a rough start in PBEsol or PBEsol+U, an HSE06 relaxation, and the couplings in HSE06 and then in the three other methods, and in PBEsol on a mesh, in VASP (216 atoms): 46,194 s on 32 vCPUs (AMD EPYC).", "a rough start in PBEsol or PBEsol+U and an HSE06 relaxation of the other state, in VASP (216 atoms): 10,960 s on 32 vCPUs (Intel Xeon)."]}